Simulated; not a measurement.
{"subject": "Diffusion of Cu as an interstitial, at charge +1, along the (101) twin boundary of HfO2 (monoclinic)", "series": ["Interstitials diffusing along the (101) twin boundary of HfO2 (monoclinic), in which the moving element or its charge changes", "Diffusion of Cu as an interstitial, at charge +1, along grain boundaries of HfO2 (monoclinic), in which the boundary changes"], "method": "Plane-wave PAW r²SCAN, at a cutoff of 540 eV, with no spin–orbit coupling, zero-point energy, tunnelling or entropy. The periodic cell has 240 sites and one defect, 9.5 Å from its images. Its size is fixed, as are the atoms at its second boundary, 16.9 Å away. The perfect crystal's cell has 240 sites, and meshes that are about as dense. A learned potential proposed the defect's forms and the hops between them, some of several atoms at once, within about 4.5 Å of the boundary. An optimiser of ours then relaxed on r²SCAN's forces the forms that might be lowest, and the forms and saddles of the lowest routes, aiming at 0.03 eV/Å, on 2 k-points and with a Gaussian smearing of 0.01 eV. Those runs had no spin. Hops in which atoms pass from site to site in a ring round the cell were left out. Each relaxed hop was traced from end to end, in steps that move no atom by more than about 0.7 Å, so a short one may have no points but its ends and its top. No frequencies were calculated. Each energy is a single point on 2 k-points, with a search for lower electronic states, extrapolated from a smearing of 0.01 eV. In the hybrids that search is the program's lighter one. The other methods are such single points on r²SCAN's deciding structures, on 2 k-points, scaled to their own volume of HfO2: HSE06 (510 eV, lengths × 1), DD-PBE0 (510 eV, lengths × 1.001) and PBEsol (510 eV, lengths × 0.9974). Lengths, charges and moments are r²SCAN's. DD-PBE0 is a dielectric-dependent hybrid, whose share of exact exchange, 0.22, is one over r²SCAN's electronic permittivity of the host. The cell's charge is fixed, on a uniform background, with no correction for its images. Levels are means over the k-points, counted from the perfect crystal's valence edge. One with little share near the defect is the host's. The cell's charge bends the bands, and so shifts them by tenths of an eV or more. A route is a chain of hops that carries Cu on without end, at least partly along the named direction, and its migration barrier is its highest point over that defect's lowest form. Each migration barrier counts from the lowest state in its own cell, so where the boundary binds the mover it can have a higher one than the crystal and still carry more.", "known_errors": "In random cases with a gap, a second search, twice as hard and on another potential, changed the easiest direction's value by 0.14 eV on average (10% of the mean value), and by over 0.1 eV in 2 of 12, and the other direction's by 0.05 eV on average (3% of the mean value), and by over 0.1 eV in 1 of 10. In tests, mostly of metals' grain boundaries, a new search in a cell of about twice the area changed the easiest direction's value by 0.15 eV on average (8% of the mean value), and by over 0.1 eV in 7 of 12, and the other direction's by 0.13 eV on average (6% of the mean value), and by over 0.1 eV in 3 of 11. One ordered boundary or interface at 0 K isn't a real one, which is more disordered and has many routes.", "lab_check": "This sort missed its lab check, of migration barriers in oxides. The mean error of r²SCAN was 2.69 eV for 6 measured activation energies, none in HfO₂ (75% of their size, with all of ours too low). Differences between movers in one oxide were off by 2.33 eV, or 166% of their measured size. A measured one can include the cost of forming the defect, which a migration barrier doesn't.", "clean_boundary": {"method": "r²SCAN", "crystal": "monoclinic", "disorientation_deg": 180.0, "energy_J_m2": 0.624, "excess_volume_A": 0.1, "roomiest_hole_radius_A": 2.08, "roomiest_hole_radius_in_the_bulk_A": 2.03, "repeat_in_coincidence_cells": 1, "found_by": "A search of 1,187 trials on interatomic potentials, ranked by the learned PET-MAD, varied the grains' slide, the boundary's number of atoms and its repeat, at the crystal's composition. r²SCAN relaxed the lowest candidates, and this is the lowest of those that ended soundly, or the simplest that ties with it."}, "gap_of_the_perfect_crystal_eV": {"r²SCAN": 4.59, "HSE06": 5.68, "DD-PBE0": 6.15, "PBEsol": 4.0}, "in_the_perfect_crystal": [{"defect": "Cu as an interstitial", "searched": {"PET-MAD": {"starts": 68, "forms": 1, "paths": 56}, "r²SCAN": {"forms": 1, "paths": 1}}, "forms": [{"form": "A", "Cu": {"neighbours_A": {"O": [1.9, 1.96, 1.97]}, "next_atom_beyond_those_A": 2.41, "Voronoi_volume_A3": 10.0, "Bader_charge_e": 0.65}, "levels": {"r²SCAN": {"highest_filled": {"eV": 1.13, "share_near_the_defect": 0.93}, "lowest_empty": {"eV": 4.7, "share_near_the_defect": 0.32}}, "HSE06": {"highest_filled": {"eV": 0.93, "share_near_the_defect": 0.91}, "lowest_empty": {"eV": 5.81, "share_near_the_defect": 0.3}}}, "over_the_lowest_form_eV": {"r²SCAN": 0.0}}], "main_hops": [{"hop": 1, "between_forms": ["A", "A"], "atoms_that_move_A": [["Cu", 3.27]], "Cu_at_the_top": {"neighbours_A": {"O": [1.81, 1.84, 2.0, 2.05]}, "next_atom_beyond_those_A": 2.39, "Voronoi_volume_A3": 9.9, "Bader_charge_e": 0.66}, "levels": {"r²SCAN": {"highest_filled": {"eV": 0.7, "share_near_the_defect": 0.93}, "lowest_empty": {"eV": 4.7, "share_near_the_defect": 0.21}}, "HSE06": {"highest_filled": {"eV": 0.44, "share_near_the_defect": 0.87}, "lowest_empty": {"eV": 5.82, "share_near_the_defect": 0.2}}}, "top_over_its_two_ends_eV": {"r²SCAN": [1.86, 1.86]}, "top_over_the_lowest_form_eV": {"r²SCAN": 1.86}}], "lowest_route_in_any_direction": {"hops_in_a_repeat": 2, "repeat_A": 5.29, "highest_hop": 1, "migration_barrier_eV": {"r²SCAN": 1.86, "HSE06": 1.89, "DD-PBE0": 1.87, "PBEsol": 1.82}}}], "at_the_boundary": [{"defect": "Cu as an interstitial", "searched": {"PET-MAD": {"starts": 187, "forms": 18, "paths": 164}, "r²SCAN": {"forms": 16, "paths": 7, "further_tops_looked_at": 34}}, "forms": [{"form": "A", "Cu": {"height_A": 1.67, "neighbours_A": {"O": [1.93, 1.95, 2.12, 2.12]}, "next_atom_beyond_those_A": 2.59, "Voronoi_volume_A3": 10.5, "Bader_charge_e": 0.66}, "levels": {"r²SCAN": {"highest_filled": {"eV": 1.19, "share_near_the_defect": 0.94}, "lowest_empty": {"eV": 4.59, "share_near_the_defect": 0.31}}, "HSE06": {"highest_filled": {"eV": 0.99, "share_near_the_defect": 0.93}, "lowest_empty": {"eV": 5.71, "share_near_the_defect": 0.31}}}, "over_the_lowest_form_eV": {"r²SCAN": 0.0}}, {"form": "B", "Cu": {"height_A": 2.62, "neighbours_A": {"O": [1.96, 1.96, 2.01, 2.19]}, "next_atom_beyond_those_A": 2.46, "Voronoi_volume_A3": 10.2, "Bader_charge_e": 0.65}, "levels": {"r²SCAN": {"highest_filled": {"eV": 1.08, "share_near_the_defect": 0.94}, "lowest_empty": {"eV": 4.59, "share_near_the_defect": 0.36}}}, "over_the_lowest_form_eV": {"r²SCAN": 0.54}}, {"form": "C", "Cu": {"height_A": 0.79, "neighbours_A": {"O": [1.96, 1.99, 2.0, 2.12]}, "next_atom_beyond_those_A": 2.52, "Voronoi_volume_A3": 10.2, "Bader_charge_e": 0.63}, "levels": {"r²SCAN": {"highest_filled": {"eV": 1.08, "share_near_the_defect": 0.93}, "lowest_empty": {"eV": 4.61, "share_near_the_defect": 0.44}}}, "over_the_lowest_form_eV": {"r²SCAN": 0.57}}], "main_hops": [{"hop": 1, "between_forms": ["B", "C"], "atoms_that_move_A": [["Cu", 1.84]], "Cu_at_the_top": {"height_A": 1.99, "neighbours_A": {"O": [1.88, 1.93, 2.05]}, "next_atom_beyond_those_A": 2.45, "Voronoi_volume_A3": 10.7, "Bader_charge_e": 0.64}, "levels": {"r²SCAN": {"highest_filled": {"eV": 1.24, "share_near_the_defect": 0.95}, "lowest_empty": {"eV": 4.58, "share_near_the_defect": 0.52}}}, "top_over_its_two_ends_eV": {"r²SCAN": [0.18, 0.15]}, "top_over_the_lowest_form_eV": {"r²SCAN": 0.72}}, {"hop": 2, "between_forms": ["A", "C"], "atoms_that_move_A": [["Cu", 3.74]], "Cu_at_the_top": {"height_A": 0.4, "neighbours_A": {"O": [1.86, 1.92, 1.99]}, "next_atom_beyond_those_A": 2.34, "Voronoi_volume_A3": 11.0, "Bader_charge_e": 0.64}, "levels": {"r²SCAN": {"highest_filled": {"eV": 0.61, "share_near_the_defect": 0.94}, "lowest_empty": {"eV": 4.52, "share_near_the_defect": 0.47}}}, "top_over_its_two_ends_eV": {"r²SCAN": [1.33, 0.76]}, "top_over_the_lowest_form_eV": {"r²SCAN": 1.33}}, {"hop": 3, "between_forms": ["A", "B"], "atoms_that_move_A": [["Cu", 3.65]], "Cu_at_the_top": {"height_A": 3.11, "neighbours_A": {"O": [1.85, 1.95, 1.96]}, "next_atom_beyond_those_A": 2.34, "Voronoi_volume_A3": 10.9, "Bader_charge_e": 0.63}, "levels": {"r²SCAN": {"highest_filled": {"eV": 0.76, "share_near_the_defect": 0.94}, "lowest_empty": {"eV": 4.43, "share_near_the_defect": 0.44}}, "HSE06": {"highest_filled": {"eV": 0.49, "share_near_the_defect": 0.92}, "lowest_empty": {"eV": 5.52, "share_near_the_defect": 0.44}}}, "top_over_its_two_ends_eV": {"r²SCAN": [1.68, 1.14]}, "top_over_the_lowest_form_eV": {"r²SCAN": 1.68}}], "lowest_route_along_[010]": {"hops_in_a_repeat": 6, "repeat_A": {"[010]": 10.36, "[-101]": 7.94}, "highest_hop": 3, "migration_barrier_eV": {"r²SCAN": 1.68, "HSE06": 1.74, "DD-PBE0": 1.72, "PBEsol": 1.62}}, "lowest_route_along_[-101]": {"hops_in_a_repeat": 6, "repeat_A": {"[010]": 10.36, "[-101]": 7.94}, "highest_hop": 3, "migration_barrier_eV": {"r²SCAN": 1.68, "HSE06": 1.74, "DD-PBE0": 1.72, "PBEsol": 1.62}}}], "result": {"in the perfect crystal": {"migration_barrier_eV": {"r²SCAN": 1.86, "HSE06": 1.89, "DD-PBE0": 1.87, "PBEsol": 1.82}}, "along [010]": {"migration_barrier_eV": {"r²SCAN": 1.68, "HSE06": 1.74, "DD-PBE0": 1.72, "PBEsol": 1.62}}, "along [-101]": {"migration_barrier_eV": {"r²SCAN": 1.68, "HSE06": 1.74, "DD-PBE0": 1.72, "PBEsol": 1.62}}, "easiest_direction_less_the_perfect_crystal_eV": {"r²SCAN": -0.18, "HSE06": -0.15, "DD-PBE0": -0.15, "PBEsol": -0.2}, "agreement": "The methods agree on the sign. In r²SCAN, HSE06, DD-PBE0 and PBEsol the migration barrier is lower along the boundary. They span 0.05 eV, or 25% of the largest. A charged cell gives no segregation energy, so this doesn't say whether the boundary carries more or less than the crystal. A barrier can be higher only because the defect is bound.", "log10_rates": {"about": "The common logarithm of (kT/h) exp(−E/kT), per second, with that migration barrier as E. The prefactor is assumed, and entropies and correlation are left out, so it may be off by a few powers of ten. It's for a defect that is already there.", "at_400_C": {"easiest direction": {"r²SCAN": 0.6, "HSE06": 0.1, "DD-PBE0": 0.3, "PBEsol": 1.0, "spread": 0.9}, "perfect crystal": {"r²SCAN": -0.8, "HSE06": -1.0, "DD-PBE0": -0.9, "PBEsol": -0.5, "spread": 0.5}}, "at_1000_C": {"easiest direction": {"r²SCAN": 6.8, "HSE06": 6.5, "DD-PBE0": 6.6, "PBEsol": 7.0, "spread": 0.5}, "perfect crystal": {"r²SCAN": 6.1, "HSE06": 5.9, "DD-PBE0": 6.0, "PBEsol": 6.2, "spread": 0.3}}}}, "structures": {"of": "Cu as an interstitial, at the boundary, relaxed in r²SCAN", "cell_A": [[5.1817, 7.9432, 0.0], [-5.1817, 7.9432, 0.0], [0.0, 0.0, 33.8204]], "boundary_at_z_A": 16.91, "symbols": "Hf O O O O Hf Hf O O O O Hf Hf O O O O Hf Hf O O O O Hf Hf O O O O Hf Hf O O O O Hf O O Hf Hf O O O O Hf Hf O O O O Hf Hf O O O O Hf Hf O O O O Hf Hf O O O O Hf Hf O O O O Hf Hf O O O O Hf Hf O O O O Hf Hf O O O O Hf Hf O O O O Hf Hf O O O O Hf Hf O O O O Hf Hf O O O O Hf Hf O O O O Hf Hf O O O O Hf Hf O O O O Hf Hf O O O O Hf Hf O O O O Hf Hf O O O O Hf Hf O O O O Hf Hf O O O O Hf Hf O O O O Hf Hf O O O O Hf Hf O O O O Hf Hf O O O O Hf Hf O O O O Hf Hf O O O O Hf Hf O O O O Hf Hf O O O O Hf Hf O O O O Hf Hf O O O O Hf Hf O O O O Hf Hf O O O O Hf Hf O O Cu", "lowest_form_A": [[2.46, 0.02, 0.13], [1.34, 6.0, 0.19], [4.13, 1.2, 0.31], [3.58, 6.89, 1.5], [1.24, 3.82, 1.57], [4.99, 5.44, 1.63], [0.19, 2.0, 1.74], [3.8, 3.7, 1.83], [1.56, 0.46, 1.91], [1.56, 4.44, 31.91], [3.8, 7.67, 31.99], [0.19, 5.97, 32.08], [4.99, 1.47, 32.19], [1.24, 7.79, 32.25], [3.58, 2.91, 32.32], [4.13, 5.17, 33.51], [1.34, 2.02, 33.63], [2.46, 3.99, 33.69], [2.46, 7.96, 0.13], [1.34, 13.94, 0.19], [4.13, 9.14, 0.31], [3.58, 14.83, 1.5], [1.24, 11.76, 1.57], [4.99, 13.39, 1.63], [0.19, 9.94, 1.74], [3.8, 11.64, 1.83], [1.56, 8.41, 1.91], [1.56, 12.38, 31.91], [3.8, 15.61, 31.99], [0.19, 13.91, 32.08], [4.99, 9.41, 32.19], [1.24, 15.74, 32.25], [3.58, 10.86, 32.32], [4.13, 13.11, 33.51], [1.34, 9.97, 33.63], [2.46, 11.93, 33.69], [4.18, 1.02, 3.14], [1.27, 5.87, 3.16], [2.81, 7.47, 3.35], [2.38, 4.04, 3.44], [3.92, 5.66, 3.66], [0.97, 2.58, 3.68], [3.53, 3.03, 4.81], [1.32, 7.92, 4.83], [4.96, 1.6, 5.02], [0.22, 6.1, 5.13], [3.84, 7.72, 5.33], [1.68, 4.7, 5.36], [4.28, 5.05, 6.5], [1.26, 2.04, 6.52], [2.82, 3.66, 6.7], [2.37, 0.22, 6.81], [3.92, 1.84, 7.01], [0.9, 6.78, 7.05], [3.49, 7.1, 8.17], [1.34, 4.11, 8.2], [4.97, 5.72, 8.39], [0.22, 2.28, 8.48], [3.85, 3.89, 8.71], [1.68, 0.88, 8.73], [4.28, 1.22, 9.84], [1.25, 6.15, 9.9], [2.81, 7.77, 10.06], [2.37, 4.36, 10.16], [3.92, 5.96, 10.39], [0.94, 2.94, 10.39], [3.55, 3.33, 11.54], [1.33, 0.26, 11.6], [4.97, 1.88, 11.72], [0.18, 6.38, 11.89], [3.86, 0.07, 12.06], [1.62, 4.97, 12.13], [4.2, 5.45, 13.25], [1.29, 2.38, 13.18], [2.82, 3.91, 13.39], [2.35, 0.48, 13.52], [3.94, 2.05, 13.73], [0.92, 7.01, 13.84], [3.52, 7.45, 15.24], [1.36, 4.28, 15.23], [5.01, 5.96, 15.24], [0.14, 2.6, 15.24], [3.89, 4.1, 15.24], [1.47, 1.14, 15.23], [0.92, 7.03, 16.63], [3.94, 2.06, 16.74], [2.38, 8.47, 16.98], [2.82, 3.93, 17.08], [4.21, 5.46, 17.23], [1.28, 2.4, 17.28], [1.62, 5.01, 18.34], [3.86, 0.1, 18.42], [0.18, 6.41, 18.58], [4.97, 1.91, 18.75], [1.33, 0.29, 18.87], [3.54, 3.34, 18.93], [0.92, 2.99, 20.07], [3.91, 5.99, 20.08], [2.37, 4.4, 20.31], [2.81, 7.81, 20.41], [1.25, 6.2, 20.57], [4.29, 1.24, 20.63], [1.7, 0.95, 21.73], [3.85, 3.94, 21.76], [0.22, 2.34, 21.99], [4.97, 5.77, 22.08], [1.34, 4.17, 22.26], [3.46, 7.13, 22.3], [0.87, 6.87, 23.41], [3.92, 1.9, 23.45], [2.37, 0.3, 23.66], [2.81, 3.73, 23.76], [1.26, 2.12, 23.94], [4.32, 5.08, 23.98], [1.72, 4.84, 25.09], [3.85, 7.8, 25.13], [0.22, 6.2, 25.34], [4.96, 1.69, 25.44], [1.33, 0.08, 25.62], [3.46, 3.05, 25.66], [0.88, 2.79, 26.77], [3.92, 5.76, 26.82], [2.37, 4.16, 27.02], [2.81, 7.59, 27.12], [1.26, 5.98, 27.3], [4.29, 1.02, 27.33], [1.69, 0.72, 28.46], [3.84, 3.72, 28.5], [0.22, 2.1, 28.69], [4.96, 5.54, 28.8], [1.32, 3.93, 28.99], [3.52, 6.97, 29.02], [0.96, 6.55, 30.14], [3.92, 1.67, 30.17], [2.38, 0.06, 30.37], [2.81, 3.49, 30.46], [1.27, 1.89, 30.66], [4.18, 4.97, 30.69], [4.18, 8.96, 3.14], [1.27, 13.82, 3.16], [2.81, 15.42, 3.35], [2.38, 11.99, 3.44], [3.92, 13.6, 3.66], [0.97, 10.52, 3.68], [3.53, 10.97, 4.81], [1.32, 15.87, 4.83], [4.96, 9.54, 5.02], [0.22, 14.04, 5.13], [3.84, 15.66, 5.33], [1.68, 12.65, 5.36], [4.28, 12.99, 6.5], [1.26, 9.98, 6.52], [2.82, 11.6, 6.7], [2.37, 8.16, 6.8], [3.92, 9.78, 7.01], [0.9, 14.72, 7.05], [3.48, 15.04, 8.17], [1.33, 12.05, 8.2], [4.96, 13.66, 8.39], [0.23, 10.22, 8.47], [3.85, 11.83, 8.71], [1.68, 8.82, 8.73], [4.28, 9.17, 9.86], [1.26, 14.09, 9.89], [2.81, 15.71, 10.07], [2.37, 12.28, 10.16], [3.92, 13.89, 10.39], [0.95, 10.85, 10.38], [3.55, 11.29, 11.57], [1.34, 8.18, 11.6], [4.99, 9.84, 11.74], [0.21, 14.33, 11.89], [3.88, 8.02, 12.07], [1.61, 12.88, 12.08], [4.1, 13.47, 13.26], [1.28, 10.3, 13.16], [2.77, 11.87, 13.41], [2.38, 8.46, 13.49], [3.94, 10.02, 13.74], [1.02, 14.86, 13.8], [3.44, 15.54, 15.24], [1.31, 12.18, 15.23], [4.71, 14.05, 15.24], [0.15, 10.47, 15.24], [3.83, 12.11, 15.24], [1.65, 9.15, 15.23], [1.02, 14.88, 16.66], [3.93, 10.03, 16.73], [2.35, 16.38, 16.94], [2.76, 11.89, 17.06], [4.1, 13.48, 17.21], [1.28, 10.32, 17.3], [1.61, 12.91, 18.38], [3.87, 8.04, 18.4], [0.2, 14.36, 18.58], [4.99, 9.87, 18.73], [1.34, 8.21, 18.87], [3.54, 11.3, 18.9], [0.93, 10.9, 20.08], [3.91, 13.93, 20.08], [2.37, 12.33, 20.31], [2.8, 15.75, 20.4], [1.26, 14.14, 20.57], [4.29, 9.2, 20.62], [1.7, 8.89, 21.74], [3.85, 11.88, 21.76], [0.22, 10.28, 21.99], [4.96, 13.72, 22.08], [1.33, 12.11, 22.26], [3.46, 15.07, 22.3], [0.87, 14.82, 23.41], [3.92, 9.84, 23.45], [2.37, 8.24, 23.66], [2.81, 11.67, 23.76], [1.26, 10.06, 23.94], [4.32, 13.03, 23.98], [1.72, 12.78, 25.09], [3.85, 15.74, 25.13], [0.22, 14.14, 25.34], [4.96, 9.63, 25.44], [1.33, 8.02, 25.62], [3.46, 10.99, 25.66], [0.88, 10.73, 26.77], [3.92, 13.7, 26.82], [2.37, 12.1, 27.02], [2.81, 15.53, 27.12], [1.26, 13.92, 27.3], [4.29, 8.97, 27.33], [1.69, 8.66, 28.46], [3.84, 11.66, 28.5], [0.22, 10.05, 28.69], [4.96, 13.49, 28.8], [1.32, 11.87, 28.99], [3.52, 14.91, 29.02], [0.96, 14.49, 30.14], [3.92, 9.62, 30.17], [2.38, 8.0, 30.37], [2.81, 11.43, 30.46], [1.27, 9.84, 30.66], [4.18, 12.92, 30.69], [2.18, 6.05, 15.24]], "top_of_the_easiest_route_A": [[2.46, 0.02, 0.13], [1.34, 6.0, 0.19], [4.13, 1.2, 0.31], [3.58, 6.89, 1.5], [1.24, 3.82, 1.57], [4.99, 5.44, 1.63], [0.19, 2.0, 1.74], [3.8, 3.7, 1.83], [1.56, 0.46, 1.91], [1.56, 4.44, 31.91], [3.8, 7.67, 31.99], [0.19, 5.97, 32.08], [4.99, 1.47, 32.19], [1.24, 7.79, 32.25], [3.58, 2.91, 32.32], [4.13, 5.17, 33.51], [1.34, 2.02, 33.63], [2.46, 3.99, 33.69], [2.46, 7.96, 0.13], [1.34, 13.94, 0.19], [4.13, 9.14, 0.31], [3.58, 14.83, 1.5], [1.24, 11.76, 1.57], [4.99, 13.39, 1.63], [0.19, 9.94, 1.74], [3.8, 11.64, 1.83], [1.56, 8.41, 1.91], [1.56, 12.38, 31.91], [3.8, 15.61, 31.99], [0.19, 13.91, 32.08], [4.99, 9.41, 32.19], [1.24, 15.74, 32.25], [3.58, 10.86, 32.32], [4.13, 13.11, 33.51], [1.34, 9.97, 33.63], [2.46, 11.93, 33.69], [4.17, 1.02, 3.13], [1.26, 5.88, 3.16], [2.8, 7.47, 3.35], [2.37, 4.05, 3.44], [3.92, 5.66, 3.66], [0.96, 2.59, 3.68], [3.51, 3.03, 4.8], [1.3, 7.92, 4.83], [4.94, 1.6, 5.01], [0.2, 6.1, 5.12], [3.83, 7.72, 5.32], [1.66, 4.71, 5.36], [4.26, 5.04, 6.49], [1.24, 2.04, 6.52], [2.79, 3.66, 6.7], [2.35, 0.23, 6.8], [3.9, 1.84, 7.0], [0.88, 6.79, 7.05], [3.46, 7.1, 8.15], [1.3, 4.11, 8.2], [4.94, 5.71, 8.37], [0.19, 2.28, 8.48], [3.81, 3.9, 8.7], [1.64, 0.88, 8.73], [4.21, 1.25, 9.81], [1.24, 6.17, 9.89], [2.77, 7.77, 10.02], [2.32, 4.36, 10.16], [3.91, 5.95, 10.36], [0.87, 2.95, 10.4], [3.4, 3.29, 11.54], [1.28, 0.22, 11.61], [4.84, 1.94, 11.69], [0.17, 6.42, 11.88], [3.81, 0.09, 12.04], [1.6, 5.0, 12.13], [4.25, 5.29, 13.12], [1.24, 2.34, 13.2], [2.74, 3.92, 13.47], [2.36, 0.41, 13.58], [3.88, 2.06, 13.77], [0.93, 7.09, 13.76], [3.69, 7.31, 15.63], [1.35, 4.25, 15.2], [5.17, 5.86, 15.49], [0.15, 2.57, 15.24], [3.89, 4.16, 15.27], [1.47, 1.08, 15.27], [0.98, 7.0, 16.64], [3.95, 2.06, 16.74], [2.45, 8.38, 16.94], [2.82, 3.93, 17.1], [4.38, 5.28, 17.37], [1.31, 2.4, 17.29], [1.72, 5.03, 18.37], [3.93, 0.08, 18.42], [0.24, 6.42, 18.59], [5.04, 1.91, 18.75], [1.4, 0.3, 18.9], [3.52, 3.26, 18.95], [0.94, 2.99, 20.08], [3.97, 5.96, 20.13], [2.41, 4.37, 20.32], [2.85, 7.79, 20.42], [1.3, 6.19, 20.59], [4.37, 1.21, 20.65], [1.76, 0.96, 21.74], [3.89, 3.92, 21.79], [0.26, 2.33, 22.0], [5.0, 5.76, 22.11], [1.38, 4.16, 22.28], [3.5, 7.11, 22.33], [0.9, 6.88, 23.42], [3.96, 1.89, 23.47], [2.41, 0.29, 23.67], [2.84, 3.72, 23.78], [1.29, 2.12, 23.95], [4.35, 5.07, 24.0], [1.75, 4.84, 25.1], [3.88, 7.79, 25.14], [0.25, 6.19, 25.35], [4.99, 1.68, 25.45], [1.36, 0.08, 25.64], [3.48, 3.04, 25.68], [0.9, 2.79, 26.78], [3.94, 5.76, 26.83], [2.39, 4.15, 27.02], [2.83, 7.58, 27.12], [1.28, 5.98, 27.31], [4.32, 1.02, 27.34], [1.71, 0.72, 28.47], [3.86, 3.71, 28.51], [0.23, 2.1, 28.7], [4.97, 5.54, 28.81], [1.33, 3.93, 28.99], [3.53, 6.96, 29.03], [0.97, 6.55, 30.14], [3.93, 1.67, 30.17], [2.38, 0.06, 30.38], [2.82, 3.49, 30.46], [1.27, 1.89, 30.67], [4.19, 4.97, 30.69], [4.17, 8.96, 3.13], [1.26, 13.82, 3.16], [2.8, 15.42, 3.35], [2.37, 11.99, 3.44], [3.92, 13.6, 3.66], [0.96, 10.53, 3.68], [3.52, 10.97, 4.8], [1.3, 15.87, 4.83], [4.95, 9.54, 5.01], [0.21, 14.05, 5.12], [3.83, 15.66, 5.33], [1.67, 12.65, 5.35], [4.26, 13.0, 6.5], [1.24, 9.99, 6.5], [2.8, 11.6, 6.69], [2.34, 8.18, 6.78], [3.9, 9.77, 7.01], [0.88, 14.72, 7.04], [3.46, 15.05, 8.17], [1.31, 12.04, 8.17], [4.94, 13.66, 8.38], [0.19, 10.24, 8.46], [3.83, 11.82, 8.7], [1.66, 8.85, 8.71], [4.26, 9.14, 9.87], [1.25, 14.08, 9.85], [2.78, 15.71, 10.06], [2.37, 12.26, 10.15], [3.9, 13.89, 10.37], [0.85, 10.93, 10.38], [3.49, 11.24, 11.57], [1.22, 8.29, 11.48], [4.97, 9.83, 11.75], [0.26, 14.25, 11.8], [3.76, 8.0, 12.07], [1.71, 12.95, 12.06], [4.16, 13.46, 13.25], [1.13, 10.48, 13.14], [2.81, 11.94, 13.44], [2.12, 8.7, 13.32], [3.87, 10.04, 13.73], [0.97, 14.81, 13.83], [3.51, 15.46, 15.24], [1.38, 12.16, 15.28], [4.93, 14.01, 15.26], [0.14, 10.49, 15.27], [3.89, 12.12, 15.25], [1.64, 9.14, 15.2], [1.17, 14.8, 16.77], [3.96, 10.03, 16.75], [2.44, 16.38, 16.97], [2.84, 11.88, 17.1], [4.22, 13.43, 17.23], [1.29, 10.33, 17.28], [1.73, 12.92, 18.44], [3.94, 7.99, 18.42], [0.29, 14.34, 18.69], [5.03, 9.84, 18.74], [1.4, 8.21, 18.87], [3.58, 11.26, 18.94], [0.96, 10.92, 20.09], [3.97, 13.92, 20.1], [2.43, 12.31, 20.33], [2.87, 15.75, 20.43], [1.31, 14.14, 20.61], [4.35, 9.16, 20.64], [1.76, 8.9, 21.74], [3.9, 11.87, 21.79], [0.27, 10.27, 22.01], [5.01, 13.7, 22.09], [1.38, 12.1, 22.28], [3.5, 15.06, 22.32], [0.9, 14.82, 23.43], [3.96, 9.83, 23.47], [2.41, 8.23, 23.67], [2.85, 11.67, 23.78], [1.29, 10.06, 23.95], [4.36, 13.02, 24.0], [1.75, 12.78, 25.1], [3.88, 15.73, 25.14], [0.25, 14.14, 25.35], [4.99, 9.62, 25.44], [1.36, 8.02, 25.63], [3.49, 10.98, 25.68], [0.9, 10.73, 26.78], [3.95, 13.7, 26.83], [2.39, 12.09, 27.02], [2.83, 15.53, 27.13], [1.28, 13.92, 27.31], [4.32, 8.96, 27.34], [1.71, 8.67, 28.47], [3.86, 11.65, 28.51], [0.23, 10.05, 28.7], [4.97, 13.48, 28.8], [1.33, 11.87, 28.99], [3.54, 14.91, 29.03], [0.96, 14.49, 30.14], [3.93, 9.62, 30.17], [2.38, 8.0, 30.38], [2.82, 11.43, 30.46], [1.27, 9.84, 30.67], [4.19, 12.92, 30.69], [3.82, 7.09, 13.8]]}, "run_times": ["search for forms and paths on the learned potential PET-MAD (241 atoms): 11,246 s on 16 vCPUs (AMD EPYC 9755).", "r²SCAN relaxations of forms, paths and saddles in the DFT code, 54 runs (241 atoms): 25 to 226 s each on one H100.", "search for forms and paths on the learned potential PET-MAD, 10 runs (241 atoms): 1 to 4,423 s each on 8 vCPUs (AMD EPYC 9755).", "r²SCAN single point, with a search for lower electronic states, in the DFT code, 10 runs (240 to 241 atoms): 27 to 46 s each on one H100.", "HSE06 stresses of the perfect crystal, for its lattice, in the DFT code (12 atoms): 42 s on 16 vCPUs (AMD EPYC).", "HSE06 single point, with a search for lower electronic states, in the DFT code, 5 runs (240 to 241 atoms): 80 to 106 s each on one H100.", "r²SCAN electronic permittivity of the perfect crystal (12 atoms): 29 s on 16 vCPUs (AMD EPYC).", "DD-PBE0 stresses of the perfect crystal, for its lattice, in the DFT code (12 atoms): 34 s on 16 vCPUs (AMD EPYC).", "DD-PBE0 single point, with a search for lower electronic states, in the DFT code, 4 runs (241 atoms): 102 to 116 s each on one H100.", "PBEsol stresses of the perfect crystal, for its lattice, in the DFT code (12 atoms): 10 s on 16 vCPUs (AMD EPYC).", "PBEsol single point, with a search for lower electronic states, in the DFT code, 5 runs (240 to 241 atoms): 17 to 23 s each on one H100.", "DD-PBE0 single point, with a search for lower electronic states, in the DFT code, 2 runs (240 atoms): 86 to 99 s each on one H200.", "r²SCAN band edges of the perfect crystal (12 atoms): 5 s on 16 vCPUs (AMD EPYC).", "HSE06 band edges of the perfect crystal (12 atoms): 14 s on 16 vCPUs (AMD EPYC).", "DD-PBE0 band edges of the perfect crystal (12 atoms): 16 s on 16 vCPUs (AMD EPYC).", "PBEsol band edges of the perfect crystal (12 atoms): 4 s on 16 vCPUs (AMD EPYC).", "r²SCAN relaxations of forms, paths and saddles in the DFT code, 27 runs (241 atoms): 211 to 2,390 s each on 16 vCPUs (AMD EPYC 9755, Intel Xeon 6975P-C, Intel Xeon Platinum 8488C).", "HSE06 single point, with a search for lower electronic states, in the DFT code (240 atoms): 86 s on one H200.", "PBEsol single point, with a search for lower electronic states, in the DFT code (240 atoms): 21 s on one H200."]}